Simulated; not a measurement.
{"material": "HfS₂ on MoTe₂", "family": "stacked monolayers of transition-metal dichalcogenides", "design": {"first": "MoTe2", "second": "HfS2"}, "what": "The band offsets of one monolayer on another. The barrier for an electron is the second sheet's conduction edge less the first's, and for a hole the first's valence edge less the second's. Where a sheet's two faces are of different elements, the one named last faces the other sheet. A polar sheet's free structure may be given either way up. No sheet's stability was tested. Structures are Cartesian, in Å.", "method": "Each free sheet is relaxed in r²SCAN+rVV10 within its structure type, after a rough relaxation in PBEsol. Its band edges against the vacuum are HSE06's, with r²SCAN's shift by spin–orbit coupling. A slightly strained common cell, relaxed in r²SCAN+rVV10, adds the dipole that joining makes. It stands for a twisted or incommensurate stack, on which the spacing and binding depend. The sheets' mixing of states and screening of each other are left out, as are excitons, and an alloy is one ordered cell. All is in VASP, without spin polarisation.", "check_against_measurements": {"summary": "Five measured barriers for electrons, all between dichalcogenides of Mo, W or Pt, were missed by 0.07 eV on average, and the difference between two that share a sheet by 0.13 eV, against 0.29 for predicting no change. Three are differences of excitons' energies that neglect their binding, so are probably too small (Baranowski 2017, Catanzaro 2023, Zhao 2024), one is converted from a valence offset (Li 2021, with Goryca 2019's gaps), and the only one from tunnelling spectra was missed by 0.26 eV (Zhang 2025). No polar sheet, no sheet of Zr, Hf or Pd, and no gap or binding energy was checked.", "properties": {"barrier for electrons": {"bar": "missed, with only five measured junctions and four independent changes, where it asks for six of each (their error in a change was 0.13 eV, against 0.29 for predicting none)", "least_change_taken_as_resolved": "0.3 eV"}}, "failed": {"barrier for holes": "an error in a change of 1.12 eV, against a bar of 0.35 and 1.07 for predicting no change, mostly through three doubtful measurements among nine"}}, "first": {"name": "MoTe2", "formula": "MoTe2", "structure_type": "trigonal prisms, like MoS₂", "edges_against_the_facing_vacuum_eV": {"r2SCAN": {"valence": -5.036, "conduction": -3.867}, "HSE06": {"valence": -5.216, "conduction": -3.713}, "HSE06_with_spin_orbit_shift": {"valence": -5.084, "conduction": -3.716}}, "edges_in_this_cell's_zone": ["K", "K"], "gap_eV": 1.367, "least_direct_gap_eV": 1.367, "vacuum_rise_from_far_to_facing_side_eV": 0.0, "before_relaxing": {"symbols": ["Te", "Mo", "Te"], "cell": [[3.5894, 0.0, 0.0], [-1.7947, 3.108512, 0.0], [0.0, 0.0, 17.58497]], "positions": [[0.0, 2.072341, 7.0], [0.0, 0.0, 8.792485], [0.0, 2.072341, 10.58497]]}, "relaxed": {"symbols": ["Te", "Mo", "Te"], "cell": [[3.542262, 0.0, 0.0], [-1.771131, 3.067689, 0.0], [0.0, 0.0, 17.591053]], "positions": [[-0.0, 2.045126, 7.0], [-0.0, 0.0, 8.795526], [-0.0, 2.045126, 10.591053]]}}, "second": {"name": "HfS2", "formula": "HfS2", "structure_type": "octahedra, like CdI₂", "edges_against_the_facing_vacuum_eV": {"r2SCAN": {"valence": -6.692, "conduction": -5.065}, "HSE06": {"valence": -6.999, "conduction": -4.911}, "HSE06_with_spin_orbit_shift": {"valence": -6.925, "conduction": -4.918}}, "edges_in_this_cell's_zone": ["Γ", "M"], "gap_eV": 2.007, "least_direct_gap_eV": 2.883, "vacuum_rise_from_far_to_facing_side_eV": 0.0, "before_relaxing": {"symbols": ["S", "Hf", "S"], "cell": [[3.6465, 0.0, 0.0], [-1.82325, 3.157962, 0.0], [0.0, 0.0, 16.877623]], "positions": [[-0.0, 2.105308, 7.0], [0.0, 0.0, 8.438812], [1.82325, 1.052654, 9.877623]]}, "relaxed": {"symbols": ["S", "Hf", "S"], "cell": [[3.628752, 0.0, 0.0], [-1.814376, 3.142591, 0.0], [0.0, 0.0, 16.875097]], "positions": [[-0.0, 2.095061, 7.0], [-0.0, 0.0, 8.437548], [1.814376, 1.04753, 9.875097]]}}, "alignment": "type II, with electrons in HfS₂ and holes in MoTe₂, 0.32 eV apart", "barriers_from_first_into_second_eV": {"electron": -1.045, "hole": 1.684}, "stack": {"principal_strains": [[0.0123, 0.0123], [-0.0118, -0.0118]], "spacing_A": 3.592, "rigid_binding_meV_per_A2": 15.74, "rise_of_second_sheet_by_the_dipole_eV": 0.157, "before_relaxing": {"symbols": ["Te", "Mo", "Te", "Te", "Mo", "Te", "Te", "Mo", "Te", "Te", "Mo", "Te", "Te", "Mo", "Te", "Te", "Mo", "Te", "Te", "Mo", "Te", "S", "Hf", "S", "S", "Hf", "S", "S", "Hf", "S", "S", "Hf", "S", "S", "Hf", "S", "S", "Hf", "S", "S", "Hf", "S"], "cell": [[9.48705, 0.0, 0.0], [-4.743525, 8.216026, 0.0], [0.0, 0.0, 23.95815]], "positions": [[4.065879, 0.782479, 7.0], [6.098818, 1.173718, 8.795526], [4.065879, 0.782479, 10.591053], [3.388232, 4.303632, 7.0], [5.421172, 4.694872, 8.795526], [3.388232, 4.303632, 10.591053], [0.677647, 1.956197, 7.0], [2.710586, 2.347436, 8.795526], [0.677647, 1.956197, 10.591053], [2.710586, 7.824786, 7.0], [0.0, 0.0, 8.795526], [2.710586, 7.824786, 10.591053], [0.0, 5.47735, 7.0], [2.03294, 5.86859, 8.795526], [0.0, 5.47735, 10.591053], [6.776464, 3.129915, 7.0], [-0.677646, 3.521154, 8.795526], [6.776464, 3.129915, 10.591053], [-3.388232, 6.651068, 7.0], [-1.355292, 7.042308, 8.795526], [-3.388232, 6.651068, 10.591053], [2.34294, 5.256111, 16.95815], [1.665293, 7.212308, 15.520602], [0.31, 5.647351, 14.083053], [5.053525, 2.908675, 16.95815], [4.375879, 4.864872, 15.520602], [3.020586, 3.299915, 14.083053], [7.764111, 0.561239, 16.95815], [7.086464, 2.517436, 15.520602], [5.731171, 0.952479, 14.083053], [-1.045293, 4.082393, 16.95815], [-1.722939, 6.03859, 15.520602], [6.408818, 4.473633, 14.083053], [1.665293, 1.734957, 16.95815], [0.987647, 3.691154, 15.520602], [-0.367646, 2.126197, 14.083053], [-0.367646, 7.603547, 16.95815], [3.698232, 1.343718, 15.520602], [-2.400585, 7.994787, 14.083053], [5.731172, 6.429829, 16.95815], [0.31, 0.17, 15.520602], [3.698232, 6.821069, 14.083053]]}, "relaxed": {"symbols": ["Te", "Mo", "Te", "Te", "Mo", "Te", "Te", "Mo", "Te", "Te", "Mo", "Te", "Te", "Mo", "Te", "Te", "Mo", "Te", "Te", "Mo", "Te", "S", "Hf", "S", "S", "Hf", "S", "S", "Hf", "S", "S", "Hf", "S", "S", "Hf", "S", "S", "Hf", "S", "S", "Hf", "S"], "cell": [[9.48705, 0.0, 0.0], [-4.743525, 8.216026, 0.0], [0.0, 0.0, 24.068171]], "positions": [[4.065824, 0.782439, 7.000102], [6.098106, 1.173644, 8.779936], [4.065582, 0.783314, 10.564503], [3.38834, 4.303733, 7.000092], [5.421937, 4.694548, 8.780778], [3.389941, 4.306752, 10.560477], [0.677691, 1.956163, 7.000461], [2.711824, 2.348026, 8.780205], [0.682214, 1.955739, 10.560696], [2.71067, 7.824648, 7.000473], [5.8e-05, -0.000298, 8.781772], [2.708325, 7.82759, 10.563509], [-2.3e-05, 5.477318, 7.0], [2.033084, 5.869392, 8.780143], [-0.002154, 5.476155, 10.553328], [6.77652, 3.129908, 7.000069], [-0.677805, 3.519734, 8.779905], [6.776527, 3.126485, 10.563151], [-3.388135, 6.651104, 7.000628], [-1.356319, 7.042923, 8.780753], [-3.389388, 6.649348, 10.565461], [2.343379, 5.25534, 17.067072], [1.665134, 7.212362, 15.61113], [0.312061, 5.64872, 14.161708], [5.054341, 2.908691, 17.066897], [4.376146, 4.865806, 15.610979], [3.017833, 3.297147, 14.154251], [7.763678, 0.560791, 17.06812], [7.086918, 2.516505, 15.611759], [5.73225, 0.951979, 14.150031], [-1.046508, 4.080753, 17.06657], [-1.723282, 6.0385, 15.610747], [6.408169, 4.476542, 14.151456], [1.664338, 1.734666, 17.068171], [0.988057, 3.691281, 15.610688], [-0.370855, 2.126375, 14.154519], [-0.366844, 7.60608, 17.066941], [3.697919, 1.343973, 15.611519], [-2.40043, 7.996103, 14.150305], [5.731002, 6.429673, 17.067948], [0.310104, 0.16969, 15.610134], [3.700755, 6.819548, 14.151216]]}}, "run_times": ["r²SCAN+rVV10 relaxation of a free sheet in VASP, on 9×9 k-points, 2 runs (3 atoms): 265 to 271 s each on 16 vCPUs (Intel Xeon).", "r²SCAN and HSE06 bands of a free sheet in VASP, on 18×18 k-points, 2 runs (3 atoms): 206 to 262 s each on 16 vCPUs (Intel Xeon).", "r²SCAN bands of a free sheet with spin–orbit coupling in VASP, on 36×36 k-points, 2 runs (3 atoms): 440 to 525 s each on 16 vCPUs (AMD EPYC, Intel Xeon).", "r²SCAN+rVV10 search for the stack's spacing in VASP, on 3×3 k-points (42 atoms): 977 s on 16 vCPUs (AMD EPYC).", "r²SCAN+rVV10 relaxation of the stack in VASP, on 3×3 k-points (42 atoms): 1,152 s on 16 vCPUs (AMD EPYC).", "r²SCAN+rVV10 energy and dipole of the stack in VASP, on 3×3 k-points (42 atoms): 886 s on 16 vCPUs (Intel Xeon).", "r²SCAN+rVV10 energy and dipole of the stack's lower sheet in VASP, on 3×3 k-points (21 atoms): 357 s on 16 vCPUs (AMD EPYC).", "r²SCAN+rVV10 energy and dipole of the stack's upper sheet in VASP, on 3×3 k-points (21 atoms): 1,227 s on 16 vCPUs (AMD EPYC)."]}